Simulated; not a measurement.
{"material": "amorphous La₀.₈Hf₀.₂O₁.₃₇N₀.₁₅ on Si", "family": "amorphous insulators on silicon, germanium and other cubic channels", "design": {"channel": "Si", "host": "La", "guest": "Hf", "share": 0.2, "nitrogen": 0.1}, "what": "one cell of amorphous La₀.₈Hf₀.₂O₁.₃₇N₀.₁₅", "formula": "Hf7La29N5O50", "method": "Quenched from the melt with the learned potential PET-MAD, which also gave the vibrations, and relaxed with its cell in r²SCAN (our DFT code). The gap with vibrations is from one snapshot, so its difference from the gap at rest is noisy. A gap is at Γ. It passes over one filled level for every 20 anions, and up to as many empty ones that are spread over fewer than ten atoms. The optical permittivity is from r²SCAN in VASP.", "check_against_measurements": {"summary": "This method failed its check, against internal photoemission from one group on 12 channels and photoemission from seven groups on silicon. Between channels, a change in the insulator's conduction edge over the channel's valence edge was 0.68 eV off (root mean square), where 0.5 was allowed and predicting no change gives 0.70. A change of insulator was 0.69 eV off for electrons, against 0.64, and 0.87 for holes, against 0.92. Without silica, both were about twice as far off as predicting no change. Against internal photoemission, the conduction edges of insulators other than silica lay 0.5 eV too low on silicon, on average, and 0.5 eV too high on germanium. Barriers for holes were 0.7 eV too high on average, and Al₂O₃'s and HfO₂'s on silicon 0.9 to 2.3 eV too high. Nine of the alloy channels weren't compared, SiGe among them. The channel's gap, which the barrier for electrons subtracts, is unchecked, as are the density, the permittivity and the bonds.", "properties": {}}, "caveats": ["By our own rule, a cell is partly crystallised if its cations' strongest Bragg peak is over half a perfect crystal's. Glassy ones have 0.15 to 0.4 of it, and some lie between.", "The hybrid's gaps of these glasses can miss those of real films by about 2 eV either way. Silica's is 9.9 eV against a measured 8.9 (Afanas'ev and Stesmans, 2000)."], "quench_ps": 13.8, "partly_crystallised": true, "density_g_cm3": 6.622, "optical_permittivity_zz": 4.361, "gap_ev": {"r2scan": 2.688, "hse06": 3.482, "dielectric_dependent_pbe0": 4.056, "dielectric_dependent_pbe0_with_vibrations": 3.478}, "cations": {"Hf": {"anions_around": 5.286, "median_bond_angstrom": 2.072}, "La": {"anions_around": 6.345, "median_bond_angstrom": 2.469}}, "largest_force_left_ev_angstrom": 0.05, "structure_from_learned_potential": {"lattice_angstrom": [[11.507, 0.0, 0.0], [0.0, 11.507, 0.0], [0.0, 0.0, 11.507]], "sites_fractional": [["La", 0.5126, 0.0975, 0.0157], ["La", 0.406, 0.6241, 0.6465], ["La", 0.3966, 0.0988, 0.6898], ["La", 0.2426, 0.3989, 0.8385], ["O", 0.5756, 0.0478, 0.8202], ["Hf", 0.3211, 0.0489, 0.2529], ["La", 0.0338, 0.3024, 0.1765], ["La", 0.1073, 0.075, 0.456], ["O", 0.6498, 0.7854, 0.3481], ["Hf", 0.576, 0.8769, 0.7664], ["O", 0.4043, 0.4392, 0.3842], ["O", 0.4235, 0.7124, 0.4475], ["La", 0.7249, 0.6248, 0.6906], ["La", 0.0618, 0.6047, 0.6171], ["N", 0.908, 0.6247, 0.8902], ["O", 0.1794, 0.432, 0.25], ["O", 0.7089, 0.464, 0.8089], ["La", 0.3371, 0.8055, 0.0573], ["O", 0.7172, 0.092, 0.1288], ["O", 0.2584, 0.4771, 0.626], ["La", 0.5795, 0.3622, 0.4667], ["O", 0.094, 0.2615, 0.9053], ["Hf", 0.8592, 0.1069, 0.0251], ["O", 0.2539, 0.7185, 0.891], ["O", 0.9552, 0.5118, 0.171], ["La", 0.6811, 0.8591, 0.1564], ["La", 0.8657, 0.5939, 0.3515], ["O", 0.8921, 0.3039, 0.6945], ["La", 0.2387, 0.7673, 0.3942], ["La", 0.5501, 0.3409, 0.8066], ["O", 0.7254, 0.7455, 0.9934], ["Hf", 0.0901, 0.6406, 0.9039], ["O", 0.473, 0.9775, 0.2003], ["La", 0.8936, 0.4098, 0.8761], ["O", 0.5435, 0.2308, 0.6298], ["O", 0.6902, 0.4905, 0.329], ["La", 0.572, 0.5955, 0.9713], ["La", 0.7351, 0.1193, 0.6622], ["O", 0.8654, 0.2843, 0.056], ["La", 0.5075, 0.9041, 0.4469], ["O", 0.0531, 0.7543, 0.762], ["O", 0.6821, 0.018, 0.4746], ["O", 0.9303, 0.9691, 0.3444], ["O", 0.5124, 0.4837, 0.1385], ["O", 0.3583, 0.2253, 0.8399], ["O", 0.5187, 0.7358, 0.1144], ["N", 0.7365, 0.8619, 0.6974], ["O", 0.556, 0.2609, 0.2844], ["O", 0.5784, 0.534, 0.5896], ["O", 0.0988, 0.2519, 0.5585], ["La", 0.0309, 0.1388, 0.7393], ["Hf", 0.8569, 0.6388, 0.0566], ["O", 0.0761, 0.9739, 0.864], ["La", 0.891, 0.859, 0.8506], ["O", 0.9917, 0.4586, 0.4748], ["O", 0.5748, 0.2814, 0.998], ["O", 0.0142, 0.1038, 0.1109], ["O", 0.1624, 0.5134, 0.0126], ["O", 0.1984, 0.0483, 0.6487], ["O", 0.049, 0.7137, 0.0644], ["N", 0.2972, 0.9609, 0.4029], ["La", 0.6847, 0.3549, 0.1547], ["O", 0.5536, 0.704, 0.7929], ["O", 0.9601, 0.2337, 0.3526], ["O", 0.2803, 0.6732, 0.2082], ["O", 0.8461, 0.0931, 0.8532], ["O", 0.8722, 0.6747, 0.5457], ["O", 0.2404, 0.1975, 0.3291], ["O", 0.7447, 0.5105, 0.045], ["O", 0.0641, 0.682, 0.3187], ["O", 0.076, 0.5022, 0.7886], ["La", 0.7845, 0.1215, 0.3406], ["La", 0.8337, 0.8779, 0.5082], ["O", 0.4283, 0.4908, 0.8332], ["O", 0.2182, 0.7254, 0.5906], ["N", 0.4527, 0.8977, 0.6489], ["La", 0.3836, 0.348, 0.2013], ["La", 0.1957, 0.0946, 0.9792], ["La", 0.2189, 0.3832, 0.4527], ["La", 0.0086, 0.8865, 0.1808], ["Hf", 0.1286, 0.5848, 0.1782], ["N", 0.9175, 0.0656, 0.5782], ["O", 0.2143, 0.9513, 0.1543], ["O", 0.8679, 0.9289, 0.0435], ["O", 0.8455, 0.7428, 0.2049], ["Hf", 0.9318, 0.3038, 0.5224], ["O", 0.3405, 0.1683, 0.1074], ["O", 0.7626, 0.2634, 0.4866], ["La", 0.523, 0.6187, 0.2983], ["La", 0.2225, 0.8665, 0.749], ["O", 0.3501, 0.9644, 0.9192]]}, "structure_after_r2scan": {"lattice_angstrom": [[11.402, -0.117, -0.617], [-0.117, 11.741, 0.299], [-0.617, 0.299, 11.556]], "sites_fractional": [["La", 0.5053, 0.1061, 0.0105], ["La", 0.4112, 0.618, 0.6493], ["La", 0.4279, 0.0905, 0.7013], ["La", 0.2533, 0.3872, 0.8255], ["O", 0.5933, 0.0287, 0.8442], ["Hf", 0.3519, 0.054, 0.2664], ["La", 0.0049, 0.3155, 0.1755], ["La", 0.1514, 0.0564, 0.4443], ["O", 0.6644, 0.7677, 0.3509], ["Hf", 0.6005, 0.8557, 0.7999], ["O", 0.4043, 0.4307, 0.3875], ["O", 0.4234, 0.7098, 0.4576], ["La", 0.7393, 0.6233, 0.7041], ["La", 0.0636, 0.601, 0.6146], ["N", 0.8975, 0.6587, 0.8937], ["O", 0.1555, 0.4339, 0.2692], ["O", 0.7532, 0.4299, 0.7679], ["La", 0.2999, 0.8045, 0.0755], ["O", 0.7218, 0.0657, 0.1185], ["O", 0.245, 0.4635, 0.6285], ["La", 0.59, 0.3715, 0.4831], ["O", 0.1133, 0.2499, 0.8841], ["Hf", 0.8515, 0.1098, 0.0176], ["O", 0.2678, 0.6948, 0.9109], ["O", 0.9086, 0.5381, 0.1611], ["La", 0.6549, 0.8603, 0.1633], ["La", 0.8463, 0.6215, 0.3483], ["O", 0.9265, 0.2863, 0.6543], ["La", 0.2358, 0.7774, 0.3962], ["La", 0.5753, 0.3542, 0.8168], ["O", 0.6705, 0.7734, 0.9793], ["Hf", 0.0805, 0.635, 0.9108], ["O", 0.5118, 0.0113, 0.2271], ["La", 0.9232, 0.3598, 0.8499], ["O", 0.5605, 0.2343, 0.6438], ["O", 0.6828, 0.4997, 0.3361], ["La", 0.5033, 0.6186, 0.9734], ["La", 0.7509, 0.1169, 0.6591], ["O", 0.8539, 0.29, 0.0343], ["La", 0.5298, 0.8802, 0.4945], ["O", 0.0677, 0.7483, 0.7633], ["O", 0.6909, 0.0112, 0.4708], ["O", 0.0096, 0.9247, 0.3754], ["O", 0.4907, 0.4902, 0.1389], ["O", 0.3873, 0.2248, 0.8322], ["O", 0.489, 0.7434, 0.1357], ["N", 0.7245, 0.8517, 0.6927], ["O", 0.5564, 0.2717, 0.284], ["O", 0.5732, 0.5265, 0.5991], ["O", 0.0718, 0.2342, 0.4829], ["La", 0.0641, 0.1379, 0.7064], ["Hf", 0.8119, 0.653, 0.0337], ["O", 0.1049, 0.9795, 0.8459], ["La", 0.9213, 0.8774, 0.82], ["O", 0.9731, 0.4698, 0.4643], ["O", 0.5873, 0.2838, 0.0084], ["O", 0.0087, 0.1187, 0.1186], ["O", 0.1098, 0.5007, 0.0361], ["O", 0.2269, 0.0496, 0.637], ["O", 0.0903, 0.7325, 0.0671], ["N", 0.3409, 0.9602, 0.4163], ["La", 0.6891, 0.3927, 0.152], ["O", 0.5662, 0.6787, 0.7861], ["O", 0.8649, 0.2802, 0.2998], ["O", 0.2727, 0.6578, 0.2355], ["O", 0.8562, 0.1467, 0.8477], ["O", 0.8735, 0.6781, 0.5529], ["O", 0.2752, 0.1926, 0.3369], ["O", 0.6888, 0.5335, 0.0048], ["O", 0.0535, 0.6851, 0.3157], ["O", 0.075, 0.5045, 0.7964], ["La", 0.694, 0.1358, 0.3145], ["La", 0.8514, 0.8807, 0.5069], ["O", 0.4281, 0.4849, 0.8344], ["O", 0.2199, 0.7246, 0.5883], ["N", 0.4525, 0.881, 0.6871], ["La", 0.3726, 0.3475, 0.204], ["La", 0.1789, 0.0876, 0.9982], ["La", 0.2265, 0.3742, 0.4539], ["La", 0.0025, 0.8809, 0.1794], ["Hf", 0.1087, 0.5899, 0.1901], ["N", 0.9259, 0.0116, 0.6333], ["O", 0.2202, 0.9549, 0.1851], ["O", 0.8964, 0.944, 0.0049], ["O", 0.8337, 0.7593, 0.1773], ["Hf", 0.9167, 0.3124, 0.4788], ["O", 0.3402, 0.1704, 0.1105], ["O", 0.7495, 0.2461, 0.4876], ["La", 0.5028, 0.6182, 0.3077], ["La", 0.2425, 0.86, 0.7571], ["O", 0.3446, 0.9636, 0.9508]]}, "run_times": ["r²SCAN and HSE06 on the channel's crystal in our DFT code (8 atoms): 26 s on 16 vCPUs (Intel Xeon).", "melt, quench and vibrations of the glass with PET-MAD, 6 runs (91 atoms): 1,690 to 2,629 s each on 4 vCPUs (AMD EPYC).", "r²SCAN relaxation of the glass in our DFT code, 6 runs (91 atoms): 607 to 926 s each on 16 vCPUs (AMD EPYC, Intel Xeon).", "levels of the glass in our DFT code, once with HSE06 and twice with dielectric-dependent PBE0, 6 runs (91 atoms): 350 to 591 s each on 16 vCPUs (AMD EPYC, Intel Xeon).", "melt and quench of the insulator on the channel with PET-MAD, 10 runs (204 atoms): 463 to 1,085 s each on 16 vCPUs (AMD EPYC, Intel Xeon).", "r²SCAN relaxation of the stack in our DFT code, 10 runs (204 atoms): 148 to 405 s each on 16 vCPUs (AMD EPYC, Intel Xeon)."]}